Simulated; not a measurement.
{"formula": "MoPt", "space_group": "Pmma", "property": "relaxed structure and ground state", "method": {"name": "r²SCANh", "program": "dft", "in_general": "The crystal is relaxed with density functional theory in a plane-wave PAW code, using r²SCANh, a hybrid of r²SCAN with a tenth of exact exchange, with spin. DFT starts from a learned potential's guess (PET-MAD or PET-OMat) where that lies near the starting structure, and from the starting structure too where the guess goes far. A few collinear magnetic orders are tried wherever a moment survives, and the relaxation keeps the starting symmetry unless such an order lowers it. All this is at 0 K, for perfectly ordered crystals, without zero-point energy, spin–orbit coupling, a Hubbard U or long-range dispersion forces. Here r²SCAN relaxes each crystal first and searches its magnetic orders. r²SCANh then relaxes it again on a coarser k-mesh, and its energy is corrected to the usual mesh by the change that r²SCAN shows between the two. That leaves an error of about 2 meV per atom in an insulator, and up to 20 in a metal. Where both functionals give a crystal no moments and a gap of over 0.15 eV, and r²SCAN shows that the coarser mesh displaces its structure, that is corrected in the same way."}, "notes": ["r²SCANh began from r²SCAN's result, and ran on a coarser k-mesh. Its energy is corrected to the usual mesh by the change that r²SCAN shows between the two, which in a metal leaves it uncertain by 5 to 20 meV per atom."], "structure": {"cell": {"a": 4.456, "b": 2.719, "c": 4.947}, "sites": [["Mo", "2e", 0.25, 0, 0.1614], ["Pt", "2f", 0.25, 0.5, 0.6624]], "relaxed_in": "r²SCANh", "starting_structure": "a calculated one from the Materials Project", "before_relaxation": {"space_group": "Pmma", "cell": {"a": 4.477, "b": 2.734, "c": 4.958}, "sites": [["Mo", "2e", 0.25, 0, 0.1618], ["Pt", "2f", 0.25, 0.5, 0.6627]]}}, "values": {"volume_Å3_per_atom": 14.98, "density_g_per_cm3": 16.13, "formation_energy_eV_per_atom": -0.36, "band_gap_eV": 0.0, "magnetic_order": "none"}, "notes_on_the_results": {"notes": ["Relaxed MoPt: space group Pmma, 4 atoms in the primitive cell, 14.98 Å³ per atom, 16.13 g/cm³", "Neighbours: Mo has 4 Mo (2 at 2.72 and 2 at 2.74 Å) and 8 Pt (4 at 2.75, 2 at 2.82 and 2 at 2.83 Å) [anticuboctahedron]. Pt has 4 Pt (2 at 2.72 and 2 at 2.75 Å) and 8 Mo (4 at 2.75, 2 at 2.82 and 2 at 2.83 Å) [anticuboctahedron].", "Formation energy: −0.360 eV per atom, from bcc Mo (space group Im-3m) and fcc Pt (space group Fm-3m, ferromagnetic in the lowest state that our search found in r²SCANh, unlike the real metal).", "Magnetism: no moments. No lower state with moments came from a search in r²SCAN, or from a start with high spins in r²SCANh.", "r²SCAN had relaxed the crystal to 15.12 Å³ per atom.", "Band gap (r²SCANh): none, so it is a metal."]}, "run_times": {"this_calculation": ["r²SCAN single point, 14 runs: from 4 s (4 atoms, 144 k-points, spin-polarised) to 37 s (8 atoms, 264 k-points, spin-polarised, light settings) on 4 vCPUs, summing to 2.5 min.", "r²SCAN relaxation, 2 runs (4 atoms, 6 steps): 7 s (600 k-points) and 38 s (3,520 k-points) on 4 vCPUs.", "r²SCANh single point, 3 runs (4 atoms, 432 k-points): from 87 s to 2.3 min (spin-polarised) on 16 vCPUs, summing to 5.4 min.", "r²SCANh relaxation (4 atoms, 432 k-points, 5 steps): 3.8 min on 16 vCPUs (Intel Xeon).", "Together these used 2.7 vCPU-hours."]}}